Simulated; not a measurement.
{"formula": "Sr6Ga2Bi", "space_group": "Immm", "property": "relaxed structure and formation energy", "method": {"name": "r²SCAN", "program": "dft", "known_error": "On alloys and other crystals with few anions or none in our tests, it missed measured formation enthalpies by 0.05 eV per atom and volumes by 1.5% on average. Its competing phases and elements may have used any of our builds. Put on one zero, their energies agreed within 0.13 meV per atom in nine of ten, but about one magnetic run in fifty ended in another state."}, "notes": ["A learned potential took the relaxation's first steps, and DFT finished it. No distortion of lower symmetry was looked for, except any that an order of spins or orbitals brings, so the crystal may be unstable against one.", "The values with spin–orbit coupling rest on a further run, with no atom moved and the spins started along c. All the others leave it out.", "The hull is built from a list of measured and predicted phases of these elements, in the same method. Most of those were relaxed by a learned potential and then loosely by DFT, which in a few left the potential's cell as it was.", "Without spin–orbit coupling, which lowers free atoms of Tl, Pb, Bi and Po, the cohesive energy is too high.", "The states at the Fermi level are averaged over about 0.1 eV.", "A label such as Sr1 counts that element's sites, in the structure's order.", "The formation energy is relative to fcc Sr (ferromagnetic in r²SCAN, unlike the real metal; the moments lower that metal by about 8 meV per Sr atom), α-Ga and rhombohedral Bi.", "Our list of phases has no other structure of this formula, so none was compared."], "caution": "Some of these results are doubtful; see the notes after them.", "structure": {"cell": {"a": 10.54, "b": 11.092, "c": 11.824}, "sites": [["Sr", "8l", 0, 0.2996, 0.2364], ["Sr", "8m", 0.1857, 0, 0.1665], ["Sr", "8n", 0.275, 0.3186, 0], ["Ga", "4g", 0, 0.1518, 0], ["Ga", "4i", 0, 0, 0.3925], ["Bi", "2b", 0, 0.5, 0.5], ["Bi", "2d", 0.5, 0, 0.5]], "relaxed_in": "r²SCAN", "before_relaxation": {"source": "a calculated one from the Alexandria database", "space_group": "Immm", "cell": {"a": 10.608, "b": 11.138, "c": 11.833}, "sites": [["Sr", "8l", 0, 0.303, 0.2423], ["Sr", "8m", 0.1844, 0, 0.1668], ["Sr", "8n", 0.2741, 0.3191, 0], ["Ga", "4g", 0, 0.1646, 0], ["Ga", "4i", 0, 0, 0.3914], ["Bi", "2b", 0, 0.5, 0.5], ["Bi", "2d", 0.5, 0, 0.5]]}}, "values": {"formation_energy_eV_per_atom": -0.493, "energy_above_hull_meV_per_atom": 62, "cohesive_energy_eV_per_atom": 2.57, "band_gap_eV": 0.0, "states_at_fermi_level_per_eV_per_atom": 0.48, "unenhanced_sommerfeld_coefficient_mJ_per_K2_per_mol_of_atoms": 1.13, "density_g_per_cm3": 4.2, "volume_Å3_per_atom": 38.4, "magnetic_order": "ferromagnetic", "kind_of_order_is_decided_in_this_method": false, "net_moment_μB_per_formula_unit": 0.89, "formation_energy_with_spin_orbit_eV_per_atom": -0.486, "band_gap_with_spin_orbit_eV": 0.0, "states_at_fermi_level_with_spin_orbit_per_eV_per_atom": 0.49, "dimensions_of_bonding": 3, "is_polar": false, "nearest_neighbours_Å": {"Ga–Ga": 2.54, "Sr–Ga": 3.24, "Sr–Bi": 3.53}, "neighbours": {"Sr1": "2 Ga at 3.24 and 3.80 Å, 2 Bi at 3.57 and 3.83 Å and 8 Sr at 3.94 to 4.15 Å", "Sr2": "3 Ga (2 at 3.25 and 1 at 3.31 Å), 1 Bi at 3.85 Å and 8 Sr (1 at 3.92, 3 at 3.94 and 4 at 4.15 Å)", "Sr3": "3 Ga (2 at 3.36 and 1 at 3.44 Å), 2 Bi at 3.53 and 4.26 Å and 7 Sr at 4.02 to 4.15 Å", "Ga1": "8 Sr (2 at 3.24, 4 at 3.25 and 2 at 3.44 Å) and 1 Ga at 3.37 Å", "Ga2": "1 Ga at 2.54 Å and 8 Sr (2 at 3.31, 4 at 3.36 and 2 at 3.80 Å)", "Bi1": "12 Sr (4 at 3.83, 4 at 3.85 and 4 at 4.26 Å) [icosahedron]", "Bi2": "8 Sr (4 at 3.53 and 4 at 3.57 Å)"}, "shortest_distances_of_other_pairs_Å": {"Ga–Bi": 3.86}, "lowest_mixture_of_other_formulas": [{"formula": "Sr5Ga2Bi", "space_group": "I4/mcm", "share_of_atoms": 0.889, "formation_energy_eV_per_atom": -0.624, "structure_is_from": "Alexandria"}, {"formula": "Sr", "share_of_atoms": 0.111}], "energy_above_that_mixture_meV_per_atom": 62}, "notes_on_the_results": {"notes": ["The magnetic order is undecided, since the lowest states are too close to rank with confidence. DFT often gives a metal weak moments that the real one lacks, so this one's may not be real."]}, "run_times": {"relaxation_and_ground_state": ["The learned potential PET-MAD, first guess at the structure, which DFT may not use (18 atoms): 20 s on 4 vCPUs (Intel Xeon).", "r²SCAN single point (18 atoms, 16 k-points, spin-polarised): 53 s on 4 vCPUs (Intel Xeon).", "r²SCAN single point, 9 runs (light settings): from 7 s (18 atoms, 72 k-points) to 4.0 min (18 atoms, 72 k-points, spin-polarised) on 16 vCPUs, summing to 9.0 min.", "r²SCAN relaxation, 4 runs (18 atoms): from 21 s (72 k-points, 9 steps) to 77 s (5×5×5 k-mesh, spin-polarised, 7 steps) on 16 vCPUs (AMD EPYC), summing to 3.1 min.", "r²SCAN single point with band energies (18 atoms, 5×5×5 k-mesh, bands at 70 k-points, spin-polarised): 71 s on 16 vCPUs (AMD EPYC).", "r²SCAN single point with density of states (18 atoms, 3×3×3 k-mesh, 6×6×6 k-mesh for the density of states, spin-polarised): 67 s on 16 vCPUs (Intel Xeon).", "r²SCAN+SOC single point with density of states (18 atoms, 3×3×3 k-mesh, 6×6×6 k-mesh for the density of states): 3.2 min on 16 vCPUs (Intel Xeon).", "Together these used 4.8 vCPU-hours."]}}